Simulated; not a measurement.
{"formula": "CsAgZrSeS2", "space_group": "P2_1/m", "property": "band gap", "method": {"name": "HSE06, without phonons or spin–orbit coupling, but for the values that name the coupling", "program": "dft", "known_error": "In our tests on nine compounds of Cu with an early transition metal, HSE06 was usually too wide, by 0.3 eV on average, and in two such oxides of Ag it was within 0.25."}, "notes": ["Coordinates of k are in the reciprocal axes of the conventional cell."], "values": {"band_gap_eV": 1.13, "gap_type": "indirect", "valence_top_at": "Γ", "conduction_bottom_at": "zone-boundary point k = (0, 0, 0.5)", "least_direct_gap_eV": 1.24, "least_direct_gap_at": "Γ", "band_gap_with_spin_orbit_eV": 1.12}, "structure": {"cell": {"a": 8.762, "b": 3.889, "c": 10.118, "beta": 113.21}, "sites": [["Cs", "2e", 0.2414, 0.25, 0.261], ["Ag", "2e", 0.07, 0.25, 0.6073], ["Zr", "2e", 0.6831, 0.25, 0.1506], ["Se", "2e", 0.7368, 0.25, 0.428], ["S", "2e", 0.1292, 0.25, 0.8701], ["S", "2e", 0.5279, 0.25, 0.8727]], "relaxed_in": "r²SCAN+rVV10", "starting_structure": "a calculated one from the Open Quantum Materials Database"}, "ground_state": {"method": "r²SCAN+rVV10", "program": "dft", "energy_above_hull_meV_per_atom": 0, "band_gap_eV": 0.65, "magnetic_order": "none"}, "notes_on_the_results": {"notes": ["The gap with spin–orbit coupling is HSE06's, less the 0.01 eV that the coupling takes from the gap in r²SCAN on this structure."]}, "run_times": {"this_property": ["HSE06 single point with band energies (12 atoms, 48 k-points, bands at 2 k-points): 38 s on 16 vCPUs (Intel Xeon).", "HSE06 single point (12 atoms, 48 k-points): 26 s on 16 vCPUs (Intel Xeon).", "r²SCAN single point, 2 runs (12 atoms): 13 s (32 k-points) and 32 s (120 k-points) on 4 vCPUs (Intel Xeon).", "r²SCAN single point with band energies (12 atoms, 72 k-points, bands at 127 k-points): 9 s on 16 vCPUs (AMD EPYC).", "r²SCAN single point with band energies (12 atoms, 72 k-points, bands at 10 k-points): 31 s on 4 vCPUs (Intel Xeon).", "r²SCAN+SOC single point with band energies (12 atoms, 48 k-points, with a search for the band edges over many further k-points): 28 s on 16 vCPUs (Intel Xeon).", "Together these used 32 vCPU-minutes.", "Of these, the runs added for a study of the band edges with spin–orbit coupling (methods run: r²SCAN, r²SCAN+SOC) used 15 vCPU-minutes.", "A calculation may also rest on runs that weren't added for it."]}}